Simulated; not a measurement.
{"formula": "CsGdZnTe3", "space_group": "Cmcm", "property": "magnetic ground state among collinear orders", "method": {"name": "r²SCAN+rVV10", "program": "dft", "known_error": "On compounds whose moments are Gd's in our tests, it told rightly whether a magnet has a net moment or is an antiferromagnet in 74 of 88, and gave a net moment to 14 of the 68 antiferromagnets. Its competing phases and elements may have used one too. Put on one zero, their energies agreed within 0.13 meV per atom in nine of ten, but about one magnetic run in fifty ended in another state."}, "notes": ["The moments are spins alone, and a site's is that within a sphere whose radius is about 0.4 of its atom's shortest bond.", "The values with spin–orbit coupling rest on a further run, with no atom moved and the spins started along c. All the others leave it out.", "The gap in r²SCAN+rVV10 is typically 20 to 30% too narrow, by our tests.", "With spin–orbit coupling a gap in r²SCAN+rVV10 is usually too narrow, so it needn't be nearer the real one than the gap without."], "caution": "Some of these results are doubtful; see the notes after them.", "values": {"magnetic_order": "antiferromagnetic", "kind_of_order_is_decided_in_this_method": true, "net_moment_μB_per_formula_unit": 0.0, "site_moments_μB": {"Gd": [7.02, -7.02]}, "with_spin_orbit": {"sizes_of_spin_moments_μB": {"Gd": 6.99}}, "without_it_on_the_same_k_points": {"sizes_of_spin_moments_μB": {"Gd": 7.02}}, "list_of_orders": [{"order": "the ground state's order (spins opposed in all of the Gd–Gd pairs at 4.41 Å, all at 5.86 Å and half at 8.64 Å)", "energy_meV_per_magnetic_atom": -2.6}, {"order": "spins opposed in none of the Gd–Gd pairs at 4.41 Å, all at 5.86 Å and none at 8.64 Å", "energy_meV_per_magnetic_atom": -1.6}, {"order": "spins opposed in none of the Gd–Gd pairs at 4.41 Å, all at 5.86 Å and all at 8.64 Å", "energy_meV_per_magnetic_atom": -1.6}, {"order": "spins opposed in all of the Gd–Gd pairs at 4.41 Å, half at 5.86 Å and half at 8.64 Å", "energy_meV_per_magnetic_atom": -1.6}, {"order": "parallel spins", "energy_meV_per_magnetic_atom": 0}]}, "structure": {"cell": {"a": 4.413, "b": 16.711, "c": 11.714}, "sites": [["Cs", "4c", 0, 0.2563, 0.25], ["Gd", "4a", 0, 0, 0], ["Zn", "4c", 0, 0.5403, 0.25], ["Te", "4c", 0, 0.9419, 0.25], ["Te", "8f", 0, 0.376, 0.5592]], "relaxed_in": "r²SCAN+rVV10", "starting_structure": "a measured one from the Crystallography Open Database"}, "ground_state": {"method": "r²SCAN+rVV10", "program": "dft", "energy_above_hull_meV_per_atom": 0}, "notes_on_the_results": {"notes": ["By their coarse meshes of k-points, the list's energies can be several meV off.", "Spins are opposed in all of the Gd–Gd pairs at 4.41 Å and in all at 5.86 Å. The spins form alternating (112) layers, 3.4 Å apart. The pairs that Te bridges at over 140° are Gd–Te–Gd at 5.86 Å (143°), all opposed.", "This is the lowest state found from nine collinear starts. The list's distances and energies, per Gd, are from rougher runs with fewer k-points, on the structure relaxed from parallel spins. With the full k-points, and relaxed only where that promised a gain, this state lies 1.9 meV per Gd below parallel spins. Relaxing this order promised next to no gain, so its structure is the one to which the parallel start relaxed. The list leaves out further states, from −1.0 up.", "The ground state's band edges weren't searched for again with spin–orbit coupling, so its gap with that may be too wide."]}}